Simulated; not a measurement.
{"formula": "NaFe3(SO4)2(OH)6", "space_group": "C2", "property": "refractive index and optical absorption", "method": {"name": "r²SCAN+U by independent particles, moved to HSE06's gap, without excitons, local fields, phonons or spin–orbit coupling", "program": "dft", "known_error": "We have no test on magnets, and in our tests on 54 other crystals with direct gaps over 1.2 eV, it missed the refractive index measured below the gap by 3% on average."}, "notes": ["In a magnet one shift for all transitions is crude, and those within an ion's own shell, which colour many such crystals, are missing.", "The onsets share the error of HSE06's gap. In our tests on 44 magnetic insulators of 3d metals, HSE06 missed the measured gap, mostly an edge of absorption, by 0.7 eV on average, and was usually too wide.", "The remaining notes are on the crystal's structure and ground state.", "In our tests on oxides, the gap in r²SCAN with a U missed measured ones by 0.5 eV on average, and was about as often too wide as too narrow.", "r²SCAN+U can choose the wrong magnetic order, or give one to a crystal that really has none."], "caution": "The crystal's structure or ground state is in some doubt; see the notes after the results.", "structure": {"cell": {"a": 11.782, "b": 7.344, "c": 6.936, "beta": 121.2}, "sites": [["Na", "2a", 0, 0, 0], ["Fe", "2b", 0, 0.9816, 0.5], ["Fe", "4c", 0.249, 0.7327, 0.9998], ["H", "4c", 0.012, 0.6884, 0.6936], ["H", "4c", 0.0125, 0.2785, 0.692], ["H", "4c", 0.193, 0.4828, 0.7183], ["S", "4c", 0.1869, 0.4824, 0.3141], ["O", "4c", 0.069, 0.1708, 0.7434], ["O", "4c", 0.07, 0.7948, 0.7421], ["O", "4c", 0.098, 0.4832, 0.4037], ["O", "4c", 0.1613, 0.317, 0.1744], ["O", "4c", 0.1615, 0.6475, 0.1742], ["O", "4c", 0.1734, 0.9822, 0.4955], ["O", "4c", 0.2426, 0.483, 0.8827]], "relaxed_in": "r²SCAN+U (U = 2.5 eV on Fe)", "starting_structure": "a measured one from the Crystallography Open Database"}, "values": {"refractive_index_at_long_wavelengths": 1.76, "electronic_permittivity": 3.09, "refractive_index_at_589_nm": 1.8, "refractive_index_at_589_nm_by_polarisation": {"at 21° from a": 1.75, "at 52° from c": 1.82, "along b": 1.83}, "birefringence_at_long_wavelengths": 0.062, "birefringence_at_589_nm": 0.079, "abbe_number": 22, "onset_of_direct_absorption_at_1_per_μm_eV": 3.69, "onset_above_band_gap_eV": 0.05, "onset_of_direct_absorption_at_10_per_μm_eV": 4.35, "direct_absorption_at_589_nm_per_μm": 0, "efficiency_of_an_ideal_solar_cell_0.5_μm_thick_by_direct_absorption_percent": 0.6}, "measured": ["Measured on NaFe3(SO4)2(OH)6 (natrojarosite, R-3m): refractive index 1.832 (at 589 nm, in the basal plane).", "Measured on NaFe3(SO4)2(OH)6 (natrojarosite, R-3m): refractive index 1.75 (at 589 nm, along c).", "Measured on NaFe3(SO4)2(OH)6 (natrojarosite, R-3m): refractive index 1.83 (single crystal, at 589 nm, in the basal plane)."], "ground_state": {"method": "r²SCAN+U", "program": "dft", "energy_above_hull_meV_per_atom": 0, "magnetic_order": "antiferromagnetic"}, "notes_on_the_results": {"notes": ["Every transition is moved up by 1.08 eV, which makes the least direct gap 3.68 eV, as in HSE06. The band gap in HSE06 is 3.63 eV, and without phonons nothing is absorbed between the two.", "The transition across r²SCAN+U's least direct gap is weak: its Kane energy 2|p|²/m is 0.04 eV, as a mean over polarisations. That is summed over the 2 transitions within about 0.03 eV of the lowest. No transition at that point up to 3.0 eV higher has a mean Kane energy of 1 eV.", "Some polarisation reaches 1 per μm at 3.68 eV, and at 4.21 eV all of them do, a spread of 0.54 eV. The first polarisation lies at 49° from c and the last at 26° from a, 82° apart.", "Up to 11 eV, the mean ε₂, smoothed, has peaks of 2.3 at 5.2 eV, 1.9 at 5.8 eV and 1.2 at 7.2 eV.", "The remaining notes are on the crystal's structure and ground state.", "The crystal's relaxation began in space group R-3m with 26 atoms in the primitive cell, and didn't keep that symmetry.", "In rougher runs, whose k-points may differ, another magnetic order has nearly the lowest one's energy, and a gap in r²SCAN+U that is about 0.3 eV narrower.", "A non-collinear magnetic order, of which none was calculated, is likely to be lower."]}, "run_times": {"this_property": ["HSE06 single point with band energies (52 atoms, 18 k-points, bands at 7 k-points, spin-polarised): 2.5 min on 32 vCPUs (AMD EPYC).", "r²SCAN+U single point with independent-particle optics, 2 runs (52 atoms, 108 k-points, spin-polarised): 5.1 min (1 k-point for the optics, 103 empty bands) and 1.8 h (155 empty bands) on 16 vCPUs (AMD EPYC).", "Together these used 32 vCPU-hours."]}}